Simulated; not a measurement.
{"formula": "Na2AgNiO4", "space_group": "P2/m", "property": "effective masses", "method": {"name": "r²SCAN+U without spin–orbit coupling or phonons, as the bare bands' conductivity masses, averaged over each edge's carriers at 300 K", "program": "The DFT code and BoltzTraP2 26.3.1", "known_error": "We have no test on magnets, whose masses depend strongly on the functional and the U."}, "notes": ["A carrier's mass is the harmonic mean over directions.", "The distance to the next band is the least at one k-point, among the states within 0.1 eV of the edge.", "A density-of-states mass is that of one band with both spins which would hold as many carriers.", "The moments are held in their order, which a real crystal may have lost at 300 K. Another order, even of nearly the same energy, can halve or double a heavy mass.", "These masses can depend strongly on the U, and with the same U two codes differed by a quarter in one of our tests. Real carriers in such a crystal may hop as small polarons, which are left out.", "Coordinates of k are in the reciprocal axes of the conventional cell.", "The remaining notes are on the crystal's structure and ground state.", "In our tests on oxides, the gap in r²SCAN with a U missed measured ones by 0.5 eV on average, and was about as often too wide as too narrow.", "r²SCAN+U can choose the wrong magnetic order, or give one to a crystal that really has none."], "caution": "Some of these results are doubtful; see the notes after them.", "structure": {"cell": {"a": 5.791, "b": 2.919, "c": 5.973, "beta": 116.26}, "sites": [["Na", "1a", 0, 0, 0], ["Na", "1f", 0, 0.5, 0.5], ["Ag", "1e", 0.5, 0.5, 0], ["Ni", "1g", 0.5, 0, 0.5], ["O", "2m", 0.308, 0, 0.7596], ["O", "2n", 0.2798, 0.5, 0.3171]], "relaxed_in": "r²SCAN+U (U = 2.4 eV on Ni)", "starting_structure": "a calculated one from the Alexandria database"}, "values": {"electron_mass_mₑ": 1.4, "electron_masses_by_direction_mₑ": {"along b": 0.82, "at 11° from the normal to the ab plane": 1.5, "at 11° from a": 3.4}, "electron_density_of_states_mass_mₑ": 1.7, "effective_density_of_conduction_states_at_300_K_per_cm3": 5.5e+19, "conduction_bottom_at": "near k = (0.5, 0.28, 0)", "distance_to_the_next_conduction_band_of_its_spin_eV": 0.21, "distance_to_the_conduction_bottom_of_the_other_spin_eV": 0.04, "hole_mass_mₑ": 1.8, "hole_masses_by_direction_mₑ": {"along c": 0.86, "along b": 2.2, "normal to the bc plane": 13}, "hole_density_of_states_mass_mₑ": 2.1, "effective_density_of_valence_states_at_300_K_per_cm3": 7.5e+19, "valence_top_at": "zone-boundary point k = (0.5, 0, 0)", "distance_to_the_next_valence_band_of_its_spin_eV": 0.4, "distance_to_the_valence_top_of_the_other_spin_eV": 0.05}, "ground_state": {"method": "r²SCAN+U", "program": "dft", "energy_above_hull_meV_per_atom": 79, "magnetic_order": "ferromagnetic", "kind_of_order_is_decided_in_this_method": false}, "notes_on_the_results": {"notes": ["HSE06 puts the conduction bottom near k = (0, 0.27, 0.5), so the electrons' masses may differ from these.", "The gap of these bands, 0.41 eV, is well under HSE06's, 1.55, but HSE06 can overstate the gaps of such compounds, so either may be the nearer.", "The real crystal may be a metal, without these band edges.", "The remaining notes are on the crystal's structure and ground state.", "The magnetic order is undecided, since the lowest states are too close to rank with confidence.", "The gap depends on the order: in r²SCAN+U and on the same k-points, another state, with opposed spins and no net moment, has a gap that is 0.11 eV wider."]}, "run_times": {"this_property": ["r²SCAN+U single point with band energies, 6 runs (8 atoms, 420 k-points, spin-polarised): from 9 s (bands at 287 k-points) to 23 s (bands at 320 k-points) on 16 vCPUs, summing to 1.8 min.", "BoltzTraP2, band interpolation and Boltzmann transport (8 atoms, 6 bands, 687 irreducible k-points): 13 s on 4 vCPUs (Intel Xeon).", "Together these used 29 vCPU-minutes."]}}